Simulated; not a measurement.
{"material": "amorphous Pr₂Zr₂O₇ on GaN", "family": "amorphous insulators on GaN and silicon carbide", "design": {"channel": "GaN", "host": "Zr", "guest": "Pr", "share": 0.5, "nitrogen": 0}, "what": "one periodic stack of amorphous Pr₂Zr₂O₇ and GaN(0001), with two interfaces", "formula": "Ga120Pr18Zr18H18N120O72", "method": "Quenched from the melt with the learned potential PET-MAD, and partly relaxed in r²SCAN (our DFT code) with the channel's inner planes held. The barriers use this stack's line-up, HSE06 edges for the channel, and dielectric-dependent PBE0 edges for the vibrating glass. The channel is two mirrored halves, whose backs are capped with hydrogen and face each other across a gap.", "check_against_measurements": {"summary": "Barriers for holes were compared with 18 photoemission values from three groups, mostly of simple oxides on GaN. A change of insulator within one group's values was 0.63 eV off, against 1.03 eV for predicting no change, but among the metal oxides alone it was hardly better than predicting no change. Barriers for electrons failed the same check (1.6 eV off, no better than no change), and oxynitrides, the interface's own dipole and the other properties are unchecked.", "properties": {"barrier for holes": {"bar": "missed, with an error in a change of 0.63 eV, where 0.5 was allowed and predicting no change gives 1.03", "least_change_taken_as_resolved": "0.65 eV"}}, "failed": {"barrier for electrons": "an error in a change of 1.63 eV, against a bar of 0.50 and 1.60 for predicting no change"}}, "known_limit": "Against 12 measured cases on GaN and SiC, ten of this method's conduction edges were within about 0.8 eV, as often high as low. MgO's was about 3 eV too low, and that of an oxide of Al and Ti 1.5 eV too high. So a change in the barrier for electrons between insulators was no better than predicting none. Where our DFT code holds a lanthanide's 4f shell in the core, it uses pslibrary's PAW files with an added f projector. That projector was set by agreement with VASP, so a repeat in VASP isn't wholly independent.", "caveats": ["The learned potential treated Pr as La. DFT has Pr with its 4f shell in the core, so the edges leave out any 4f levels.", "By our own rule, a cell is partly crystallised if its cations' strongest Bragg peak is over half a perfect crystal's. Glassy ones have 0.15 to 0.4 of it, and some lie between.", "The hybrid's gaps of these glasses can miss those of real films by about 2 eV either way. Silica's is 9.9 eV against a measured 8.9 (Afanas'ev and Stesmans, 2000), and MgO's barriers on GaN are 2.3 eV for holes and 0.1 for electrons, against a measured 1.2 and 2.8 (Supardan and colleagues, 2019)."], "against_photoemission": "This very pair wasn't compared. In the check's ZrO₂ on GaN, the insulator's conduction edge over the channel's valence edge is 0.32 eV below one group's measured value, and the barrier for holes is 0.75 eV above one group's measured value. This design may miss by another amount.", "quench_ps": 13.8, "partly_crystallised": false, "strongest_bragg_peak_of_the_cations": 0.455, "barriers_ev": {"electrons": 1.666, "holes": 0.739}, "r2scan_gap_at_one_k_point_ev": 2.266, "largest_force_left_ev_angstrom": 0.053, "structure_from_learned_potential": {"lattice_angstrom": [[9.567, 5.524, 0.0], [-9.567, 5.524, 0.0], [0.0, 0.0, 45.6]], "sites_fractional": [["Ga", 0.9966, 0.4976, 0.615], ["Ga", 0.1629, 0.8307, 0.615], ["Ga", 0.0015, 0.9984, 0.6149], ["Ga", 0.1693, 0.3387, 0.614], ["Ga", 0.3283, 0.6663, 0.6166], ["Ga", 0.3349, 0.1696, 0.6064], ["Ga", 0.5033, 0.5018, 0.6189], ["Ga", 0.6623, 0.8352, 0.6139], ["Ga", 0.5057, 0.0076, 0.6163], ["Ga", 0.6706, 0.3345, 0.6154], ["Ga", 0.8323, 0.6655, 0.6166], ["Ga", 0.8402, 0.166, 0.6139], ["N", 0.1641, 0.6656, 0.6009], ["N", 0.334, 0.0006, 0.6019], ["N", 0.1665, 0.168, 0.6005], ["N", 0.3387, 0.5042, 0.6023], ["N", 0.4933, 0.8354, 0.6016], ["N", 0.5035, 0.3361, 0.6014], ["N", 0.6653, 0.6668, 0.6021], ["N", 0.8359, 0.9987, 0.6006], ["N", 0.6725, 0.1685, 0.6011], ["N", 0.8321, 0.501, 0.6009], ["N", 0.9984, 0.8322, 0.6012], ["N", 0.002, 0.3346, 0.6003], ["Ga", 0.1666, 0.666, 0.5584], ["Ga", 0.3336, 0.9976, 0.5577], ["Ga", 0.1644, 0.1666, 0.5571], ["Ga", 0.3353, 0.5016, 0.5591], ["Ga", 0.4985, 0.8331, 0.5587], ["Ga", 0.5032, 0.3368, 0.5577], ["Ga", 0.6667, 0.6664, 0.5591], ["Ga", 0.8334, 0.9996, 0.558], ["Ga", 0.6674, 0.1668, 0.5584], ["Ga", 0.8337, 0.5008, 0.5584], ["Ga", 0.9991, 0.8324, 0.5585], ["Ga", 1.0, 0.3339, 0.5579], ["N", 0.0, 0.5, 0.5443], ["N", 0.1667, 0.8333, 0.5443], ["N", 0.0, 0.0, 0.5443], ["N", 0.1667, 0.3333, 0.5443], ["N", 0.3333, 0.6667, 0.5443], ["N", 0.3333, 0.1667, 0.5443], ["N", 0.5, 0.5, 0.5443], ["N", 0.6667, 0.8333, 0.5443], ["N", 0.5, 0.0, 0.5443], ["N", 0.6667, 0.3333, 0.5443], ["N", 0.8333, 0.6667, 0.5443], ["N", 0.8333, 0.1667, 0.5443], ["Ga", 0.0, 0.5, 0.5014], ["Ga", 0.1667, 0.8333, 0.5014], ["Ga", 0.0, 0.0, 0.5014], ["Ga", 0.1667, 0.3333, 0.5014], ["Ga", 0.3333, 0.6667, 0.5014], ["Ga", 0.3333, 0.1667, 0.5014], ["Ga", 0.5, 0.5, 0.5014], ["Ga", 0.6667, 0.8333, 0.5014], ["Ga", 0.5, 0.0, 0.5014], ["Ga", 0.6667, 0.3333, 0.5014], ["Ga", 0.8333, 0.6667, 0.5014], ["Ga", 0.8333, 0.1667, 0.5014], ["N", 0.1667, 0.6667, 0.4873], ["N", 0.3333, 1.0, 0.4873], ["N", 0.1667, 0.1667, 0.4873], ["N", 0.3333, 0.5, 0.4873], ["N", 0.5, 0.8333, 0.4873], ["N", 0.5, 0.3333, 0.4873], ["N", 0.6667, 0.6667, 0.4873], ["N", 0.8333, 1.0, 0.4873], ["N", 0.6667, 0.1667, 0.4873], ["N", 0.8333, 0.5, 0.4873], ["N", 0.0, 0.8333, 0.4873], ["N", 1.0, 0.3333, 0.4873], ["Ga", 0.1667, 0.6667, 0.4444], ["Ga", 0.3333, 1.0, 0.4444], ["Ga", 0.1667, 0.1667, 0.4444], ["Ga", 0.3333, 0.5, 0.4444], ["Ga", 0.5, 0.8333, 0.4444], ["Ga", 0.5, 0.3333, 0.4444], ["Ga", 0.6667, 0.6667, 0.4444], ["Ga", 0.8333, 1.0, 0.4444], ["Ga", 0.6667, 0.1667, 0.4444], ["Ga", 0.8333, 0.5, 0.4444], ["Ga", 0.0, 0.8333, 0.4444], ["Ga", 1.0, 0.3333, 0.4444], ["N", 0.0, 0.5, 0.4304], ["N", 0.1667, 0.8333, 0.4304], ["N", 0.0, 0.0, 0.4304], ["N", 0.1667, 0.3333, 0.4304], ["N", 0.3333, 0.6667, 0.4304], ["N", 0.3333, 0.1667, 0.4304], ["N", 0.5, 0.5, 0.4304], ["N", 0.6667, 0.8333, 0.4304], ["N", 0.5, 0.0, 0.4304], ["N", 0.6667, 0.3333, 0.4304], ["N", 0.8333, 0.6667, 0.4304], ["N", 0.8333, 0.1667, 0.4304], ["Ga", 0.0, 0.5, 0.3875], ["Ga", 0.1667, 0.8333, 0.3875], ["Ga", 0.0, 0.0, 0.3875], ["Ga", 0.1667, 0.3333, 0.3875], ["Ga", 0.3333, 0.6667, 0.3875], ["Ga", 0.3333, 0.1667, 0.3875], ["Ga", 0.5, 0.5, 0.3875], ["Ga", 0.6667, 0.8333, 0.3875], ["Ga", 0.5, 0.0, 0.3875], ["Ga", 0.6667, 0.3333, 0.3875], ["Ga", 0.8333, 0.6667, 0.3875], ["Ga", 0.8333, 0.1667, 0.3875], ["N", 0.1667, 0.6667, 0.3734], ["N", 0.3333, 1.0, 0.3734], ["N", 0.1667, 0.1667, 0.3734], ["N", 0.3333, 0.5, 0.3734], ["N", 0.5, 0.8333, 0.3734], ["N", 0.5, 0.3333, 0.3734], ["N", 0.6667, 0.6667, 0.3734], ["N", 0.8333, 1.0, 0.3734], ["N", 0.6667, 0.1667, 0.3734], ["N", 0.8333, 0.5, 0.3734], ["N", 0.0, 0.8333, 0.3734], ["N", 1.0, 0.3333, 0.3734], ["H", 0.3333, 1.0, 0.3511], ["H", 0.1667, 0.1667, 0.3511], ["H", 0.3333, 0.5, 0.3511], ["H", 0.5, 0.8333, 0.3511], ["H", 0.6667, 0.6667, 0.3511], ["H", 0.6667, 0.1667, 0.3511], ["H", 0.8333, 0.5, 0.3511], ["H", 0.0, 0.8333, 0.3511], ["H", 1.0, 0.3333, 0.3511], ["Ga", 0.0092, 0.5011, 0.997], ["Ga", 0.169, 0.831, 0.0006], ["Ga", 0.993, 0.9905, 0.9994], ["Ga", 0.1624, 0.3218, 0.9996], ["Ga", 0.3383, 0.6683, 0.0003], ["Ga", 0.3345, 0.1649, 0.9972], ["Ga", 0.4993, 0.4991, 0.9987], ["Ga", 0.6668, 0.8365, 0.0033], ["Ga", 0.5005, 0.9974, 0.9985], ["Ga", 0.6658, 0.3349, 0.999], ["Ga", 0.8371, 0.6627, 0.0117], ["Ga", 0.8322, 0.1645, 0.9994], ["N", 0.1693, 0.6648, 0.0139], ["N", 0.3348, 0.0004, 0.0128], ["N", 0.1648, 0.1561, 0.0131], ["N", 0.3317, 0.4953, 0.013], ["N", 0.5, 0.8341, 0.0156], ["N", 0.4981, 0.3325, 0.0132], ["N", 0.668, 0.6644, 0.0145], ["N", 0.835, 0.0006, 0.0151], ["N", 0.664, 0.1671, 0.0131], ["N", 0.8387, 0.4955, 0.0139], ["N", 0.0029, 0.8316, 0.0157], ["N", 0.001, 0.3331, 0.0132], ["Ga", 0.1667, 0.6658, 0.0567], ["Ga", 0.3346, 0.0012, 0.0561], ["Ga", 0.1673, 0.1655, 0.0562], ["Ga", 0.3326, 0.4991, 0.0563], ["Ga", 0.499, 0.8339, 0.0576], ["Ga", 0.4991, 0.3326, 0.0562], ["Ga", 0.6637, 0.666, 0.0583], ["Ga", 0.8345, 0.0013, 0.0574], ["Ga", 0.6659, 0.1659, 0.0562], ["Ga", 0.8342, 0.4953, 0.0579], ["Ga", 0.0036, 0.8368, 0.0586], ["Ga", 0.0004, 0.3334, 0.0562], ["N", 0.0, 0.5, 0.071], ["N", 0.1667, 0.8333, 0.071], ["N", 0.0, 0.0, 0.071], ["N", 0.1667, 0.3333, 0.071], ["N", 0.3333, 0.6667, 0.071], ["N", 0.3333, 0.1667, 0.071], ["N", 0.5, 0.5, 0.071], ["N", 0.6667, 0.8333, 0.071], ["N", 0.5, 0.0, 0.071], ["N", 0.6667, 0.3333, 0.071], ["N", 0.8333, 0.6667, 0.071], ["N", 0.8333, 0.1667, 0.071], ["Ga", 0.0, 0.5, 0.1139], ["Ga", 0.1667, 0.8333, 0.1139], ["Ga", 0.0, 0.0, 0.1139], ["Ga", 0.1667, 0.3333, 0.1139], ["Ga", 0.3333, 0.6667, 0.1139], ["Ga", 0.3333, 0.1667, 0.1139], ["Ga", 0.5, 0.5, 0.1139], ["Ga", 0.6667, 0.8333, 0.1139], ["Ga", 0.5, 0.0, 0.1139], ["Ga", 0.6667, 0.3333, 0.1139], ["Ga", 0.8333, 0.6667, 0.1139], ["Ga", 0.8333, 0.1667, 0.1139], ["N", 0.1667, 0.6667, 0.1279], ["N", 0.3333, 1.0, 0.1279], ["N", 0.1667, 0.1667, 0.1279], ["N", 0.3333, 0.5, 0.1279], ["N", 0.5, 0.8333, 0.1279], ["N", 0.5, 0.3333, 0.1279], ["N", 0.6667, 0.6667, 0.1279], ["N", 0.8333, 1.0, 0.1279], ["N", 0.6667, 0.1667, 0.1279], ["N", 0.8333, 0.5, 0.1279], ["N", 0.0, 0.8333, 0.1279], ["N", 1.0, 0.3333, 0.1279], ["Ga", 0.1667, 0.6667, 0.1709], ["Ga", 0.3333, 1.0, 0.1709], ["Ga", 0.1667, 0.1667, 0.1709], ["Ga", 0.3333, 0.5, 0.1709], ["Ga", 0.5, 0.8333, 0.1709], ["Ga", 0.5, 0.3333, 0.1709], ["Ga", 0.6667, 0.6667, 0.1709], ["Ga", 0.8333, 1.0, 0.1709], ["Ga", 0.6667, 0.1667, 0.1709], ["Ga", 0.8333, 0.5, 0.1709], ["Ga", 0.0, 0.8333, 0.1709], ["Ga", 1.0, 0.3333, 0.1709], ["N", 0.0, 0.5, 0.1849], ["N", 0.1667, 0.8333, 0.1849], ["N", 0.0, 0.0, 0.1849], ["N", 0.1667, 0.3333, 0.1849], ["N", 0.3333, 0.6667, 0.1849], ["N", 0.3333, 0.1667, 0.1849], ["N", 0.5, 0.5, 0.1849], ["N", 0.6667, 0.8333, 0.1849], ["N", 0.5, 0.0, 0.1849], ["N", 0.6667, 0.3333, 0.1849], ["N", 0.8333, 0.6667, 0.1849], ["N", 0.8333, 0.1667, 0.1849], ["Ga", 0.0, 0.5, 0.2278], ["Ga", 0.1667, 0.8333, 0.2278], ["Ga", 0.0, 0.0, 0.2278], ["Ga", 0.1667, 0.3333, 0.2278], ["Ga", 0.3333, 0.6667, 0.2278], ["Ga", 0.3333, 0.1667, 0.2278], ["Ga", 0.5, 0.5, 0.2278], ["Ga", 0.6667, 0.8333, 0.2278], ["Ga", 0.5, 0.0, 0.2278], ["Ga", 0.6667, 0.3333, 0.2278], ["Ga", 0.8333, 0.6667, 0.2278], ["Ga", 0.8333, 0.1667, 0.2278], ["N", 0.1667, 0.6667, 0.2419], ["N", 0.3333, 1.0, 0.2419], ["N", 0.1667, 0.1667, 0.2419], ["N", 0.3333, 0.5, 0.2419], ["N", 0.5, 0.8333, 0.2419], ["N", 0.5, 0.3333, 0.2419], ["N", 0.6667, 0.6667, 0.2419], ["N", 0.8333, 1.0, 0.2419], ["N", 0.6667, 0.1667, 0.2419], ["N", 0.8333, 0.5, 0.2419], ["N", 0.0, 0.8333, 0.2419], ["N", 1.0, 0.3333, 0.2419], ["H", 0.3333, 1.0, 0.2642], ["H", 0.1667, 0.1667, 0.2642], ["H", 0.3333, 0.5, 0.2642], ["H", 0.5, 0.8333, 0.2642], ["H", 0.6667, 0.6667, 0.2642], ["H", 0.6667, 0.1667, 0.2642], ["H", 0.8333, 0.5, 0.2642], ["H", 0.0, 0.8333, 0.2642], ["H", 1.0, 0.3333, 0.2642], ["O", 0.7918, 0.4391, 0.8097], ["O", 0.5692, 0.7734, 0.8005], ["Zr", 0.0406, 0.1739, 0.6807], ["O", 0.7034, 0.813, 0.9101], ["Zr", 0.9956, 0.5639, 0.8088], ["O", 0.1373, 0.8993, 0.9067], ["O", 0.3869, 0.3586, 0.8117], ["O", 0.1152, 0.2089, 0.7661], ["O", 0.5209, 0.3018, 0.7704], ["O", 0.5791, 0.3682, 0.8491], ["O", 0.2895, 0.7731, 0.9101], ["Zr", 0.9659, 0.4234, 0.731], ["O", 0.8436, 0.2402, 0.7601], ["O", 0.573, 0.0898, 0.8046], ["Zr", 0.5861, 0.6565, 0.8771], ["Zr", 0.803, 0.5297, 0.8712], ["O", 0.8238, 0.6616, 0.6569], ["Zr", 0.7903, 0.002, 0.8844], ["O", 0.507, 0.4807, 0.6588], ["Pr", 0.6009, 0.1472, 0.7535], ["O", 0.9987, 0.6554, 0.8496], ["O", 0.8255, 0.3618, 0.8737], ["Pr", 0.3372, 0.481, 0.6904], ["O", 0.817, 0.1373, 0.8513], ["O", 0.1549, 0.2772, 0.8489], ["O", 0.163, 0.8316, 0.6551], ["Pr", 0.2127, 0.4056, 0.7989], ["O", 0.6177, 0.0028, 0.9037], ["O", 0.3173, 0.1157, 0.8605], ["Pr", 0.7721, 0.7086, 0.9429], ["O", 0.2109, 0.0203, 0.7418], ["Pr", 0.5975, 0.1546, 0.8545], ["Zr", 0.099, 0.6983, 0.9275], ["Pr", 0.2816, 0.6666, 0.8627], ["O", 0.6969, 0.6285, 0.7888], ["O", 0.4407, 0.6638, 0.904], ["Pr", 0.2247, 0.7357, 0.7524], ["O", 0.8075, 0.9294, 0.7686], ["Zr", 0.5074, 0.3543, 0.9315], ["O", 0.0771, 0.458, 0.831], ["Zr", 0.529, 0.8304, 0.9343], ["O", 0.7624, 0.3324, 0.7125], ["Zr", 0.1182, 0.6541, 0.6796], ["O", 0.2733, 0.7032, 0.8055], ["O", 0.0276, 0.5169, 0.9557], ["Pr", 0.2695, 0.0347, 0.6898], ["O", 0.7722, 0.6973, 0.7259], ["O", 0.6796, 0.3291, 0.6556], ["O", 0.4892, 0.9705, 0.9582], ["Zr", 0.9963, 0.3148, 0.8655], ["Pr", 0.2521, 0.4819, 0.9317], ["Pr", 0.3752, 0.0137, 0.9194], ["O", 0.1541, 0.288, 0.9599], ["O", 0.8626, 0.1658, 0.6551], ["Pr", 0.9712, 0.8522, 0.7571], ["O", 0.6589, 0.049, 0.7098], ["O", 0.1081, 0.4876, 0.8935], ["O", 0.3821, 0.4502, 0.7455], ["Zr", 0.4696, 0.8772, 0.8064], ["O", 0.8203, 0.161, 0.9603], ["O", 0.273, 0.8386, 0.7056], ["Pr", 0.4798, 0.8523, 0.686], ["O", 0.7382, 0.6503, 0.8473], ["O", 0.4581, 0.8882, 0.7601], ["O", 0.1498, 0.8219, 0.9609], ["Zr", 0.9222, 0.1193, 0.7491], ["O", 0.9014, 0.6158, 0.9102], ["Pr", 0.5829, 0.6936, 0.7526], ["O", 0.9713, 0.262, 0.7108], ["O", 0.4278, 0.9024, 0.8494], ["O", 0.9755, 0.6038, 0.714], ["Zr", 0.7234, 0.1936, 0.6784], ["Pr", 0.8107, 0.3015, 0.93], ["O", 0.6493, 0.8561, 0.653], ["O", 0.6752, 0.3756, 0.9592], ["O", 0.1692, 0.3299, 0.654], ["Pr", 0.6968, 0.486, 0.6919], ["O", 0.5199, 0.5136, 0.9581], ["Pr", 0.7944, 0.8251, 0.6828], ["O", 0.3021, 0.6574, 0.6574], ["O", 0.0653, 0.4952, 0.7702], ["O", 0.1738, 0.5485, 0.7124], ["O", 0.2231, 0.2289, 0.7032], ["O", 0.9483, 0.1948, 0.9035], ["Zr", 0.7574, 0.8005, 0.8169], ["O", 0.3404, 0.3282, 0.9041], ["O", 0.0174, 0.0093, 0.6557], ["O", 0.9612, 0.9774, 0.8825], ["Zr", 0.6017, 0.4313, 0.805], ["O", 0.9597, 0.8992, 0.8122], ["O", 0.3592, 0.6777, 0.9604], ["Zr", 0.3519, 0.3095, 0.8575], ["O", 0.6768, 0.8449, 0.8536], ["O", 0.9471, 0.0117, 0.7142], ["Pr", 0.0919, 0.0962, 0.9268], ["O", 0.5252, 0.0478, 0.6567], ["O", 0.4139, 0.5425, 0.8534], ["Pr", 0.0917, 0.9159, 0.8556], ["O", 0.5368, 0.6968, 0.7045], ["O", 0.6551, 0.818, 0.9637], ["O", 0.9557, 0.9356, 0.9604], ["O", 0.3542, 0.1764, 0.9552], ["O", 0.6411, 0.5333, 0.9017], ["O", 0.047, 0.7264, 0.7821], ["Zr", 0.3312, 0.2428, 0.7454], ["O", 0.5655, 0.2383, 0.9072], ["O", 0.4558, 0.2196, 0.7151], ["O", 0.9896, 0.4968, 0.6549]]}, "structure_after_r2scan": {"lattice_angstrom": [[9.567, 5.524, 0.0], [-9.567, 5.524, 0.0], [0.0, 0.0, 45.6]], "sites_fractional": [["Ga", 0.9965, 0.4991, 0.6159], ["Ga", 0.1622, 0.832, 0.6157], ["Ga", 0.0006, 0.9992, 0.6157], ["Ga", 0.1685, 0.3397, 0.6146], ["Ga", 0.3279, 0.6676, 0.6172], ["Ga", 0.3349, 0.1703, 0.6071], ["Ga", 0.5016, 0.5021, 0.619], ["Ga", 0.6622, 0.8363, 0.6144], ["Ga", 0.5061, 0.0093, 0.6166], ["Ga", 0.6704, 0.3356, 0.6158], ["Ga", 0.8306, 0.6656, 0.6177], ["Ga", 0.8388, 0.1668, 0.6143], ["N", 0.1639, 0.667, 0.6013], ["N", 0.3337, 0.0011, 0.6019], ["N", 0.1663, 0.1689, 0.601], ["N", 0.3375, 0.5052, 0.6024], ["N", 0.4932, 0.8364, 0.6017], ["N", 0.5033, 0.337, 0.6015], ["N", 0.6646, 0.6675, 0.6023], ["N", 0.8359, 0.0001, 0.6007], ["N", 0.6724, 0.1703, 0.6011], ["N", 0.8323, 0.5026, 0.6013], ["N", 0.9971, 0.8327, 0.6016], ["N", 0.0014, 0.3359, 0.6007], ["Ga", 0.1665, 0.6661, 0.5589], ["Ga", 0.3335, 0.9977, 0.558], ["Ga", 0.1643, 0.1667, 0.5575], ["Ga", 0.3351, 0.5019, 0.5593], ["Ga", 0.4983, 0.8332, 0.559], ["Ga", 0.5032, 0.3368, 0.558], ["Ga", 0.6667, 0.6666, 0.5594], ["Ga", 0.8335, 0.9999, 0.5583], ["Ga", 0.6676, 0.1672, 0.5585], ["Ga", 0.8339, 0.5013, 0.5589], ["Ga", 0.9987, 0.8323, 0.5589], ["Ga", 0.9999, 0.3342, 0.5583], ["N", 0.0, 0.5, 0.5443], ["N", 0.1667, 0.8333, 0.5443], ["N", 0.0, 0.0, 0.5443], ["N", 0.1667, 0.3333, 0.5443], ["N", 0.3333, 0.6667, 0.5443], ["N", 0.3333, 0.1667, 0.5443], ["N", 0.5, 0.5, 0.5443], ["N", 0.6667, 0.8333, 0.5443], ["N", 0.5, 0.0, 0.5443], ["N", 0.6667, 0.3333, 0.5443], ["N", 0.8333, 0.6667, 0.5443], ["N", 0.8333, 0.1667, 0.5443], ["Ga", 0.0, 0.5, 0.5014], ["Ga", 0.1667, 0.8333, 0.5014], ["Ga", 0.0, 0.0, 0.5014], ["Ga", 0.1667, 0.3333, 0.5014], ["Ga", 0.3333, 0.6667, 0.5014], ["Ga", 0.3333, 0.1667, 0.5014], ["Ga", 0.5, 0.5, 0.5014], ["Ga", 0.6667, 0.8333, 0.5014], ["Ga", 0.5, 0.0, 0.5014], ["Ga", 0.6667, 0.3333, 0.5014], ["Ga", 0.8333, 0.6667, 0.5014], ["Ga", 0.8333, 0.1667, 0.5014], ["N", 0.1667, 0.6667, 0.4873], ["N", 0.3333, 1.0, 0.4873], ["N", 0.1667, 0.1667, 0.4873], ["N", 0.3333, 0.5, 0.4873], ["N", 0.5, 0.8333, 0.4873], ["N", 0.5, 0.3333, 0.4873], ["N", 0.6667, 0.6667, 0.4873], ["N", 0.8333, 1.0, 0.4873], ["N", 0.6667, 0.1667, 0.4873], ["N", 0.8333, 0.5, 0.4873], ["N", 0.0, 0.8333, 0.4873], ["N", 1.0, 0.3333, 0.4873], ["Ga", 0.1667, 0.6667, 0.4444], ["Ga", 0.3333, 1.0, 0.4444], ["Ga", 0.1667, 0.1667, 0.4444], ["Ga", 0.3333, 0.5, 0.4444], ["Ga", 0.5, 0.8333, 0.4444], ["Ga", 0.5, 0.3333, 0.4444], ["Ga", 0.6667, 0.6667, 0.4444], ["Ga", 0.8333, 1.0, 0.4444], ["Ga", 0.6667, 0.1667, 0.4444], ["Ga", 0.8333, 0.5, 0.4444], ["Ga", 0.0, 0.8333, 0.4444], ["Ga", 1.0, 0.3333, 0.4444], ["N", 0.0, 0.5, 0.4304], ["N", 0.1667, 0.8333, 0.4304], ["N", 0.0, 0.0, 0.4304], ["N", 0.1667, 0.3333, 0.4304], ["N", 0.3333, 0.6667, 0.4304], ["N", 0.3333, 0.1667, 0.4304], ["N", 0.5, 0.5, 0.4304], ["N", 0.6667, 0.8333, 0.4304], ["N", 0.5, 0.0, 0.4304], ["N", 0.6667, 0.3333, 0.4304], ["N", 0.8333, 0.6667, 0.4304], ["N", 0.8333, 0.1667, 0.4304], ["Ga", 0.0, 0.5, 0.3875], ["Ga", 0.1667, 0.8333, 0.3875], ["Ga", 0.0, 0.0, 0.3875], ["Ga", 0.1667, 0.3333, 0.3875], ["Ga", 0.3333, 0.6667, 0.3875], ["Ga", 0.3333, 0.1667, 0.3875], ["Ga", 0.5, 0.5, 0.3875], ["Ga", 0.6667, 0.8333, 0.3875], ["Ga", 0.5, 0.0, 0.3875], ["Ga", 0.6667, 0.3333, 0.3875], ["Ga", 0.8333, 0.6667, 0.3875], ["Ga", 0.8333, 0.1667, 0.3875], ["N", 0.1667, 0.6667, 0.3734], ["N", 0.3333, 1.0, 0.3734], ["N", 0.1667, 0.1667, 0.3734], ["N", 0.3333, 0.5, 0.3734], ["N", 0.5, 0.8333, 0.3734], ["N", 0.5, 0.3333, 0.3734], ["N", 0.6667, 0.6667, 0.3734], ["N", 0.8333, 1.0, 0.3734], ["N", 0.6667, 0.1667, 0.3734], ["N", 0.8333, 0.5, 0.3734], ["N", 0.0, 0.8333, 0.3734], ["N", 1.0, 0.3333, 0.3734], ["H", 0.3333, 1.0, 0.3511], ["H", 0.1667, 0.1667, 0.3511], ["H", 0.3333, 0.5, 0.3511], ["H", 0.5, 0.8333, 0.3511], ["H", 0.6667, 0.6667, 0.3511], ["H", 0.6667, 0.1667, 0.3511], ["H", 0.8333, 0.5, 0.3511], ["H", 0.0, 0.8333, 0.3511], ["H", 1.0, 0.3333, 0.3511], ["Ga", 0.0076, 0.5018, 0.997], ["Ga", 0.1691, 0.8317, 0.0004], ["Ga", 0.9912, 0.9901, 0.9986], ["Ga", 0.1612, 0.322, 0.9991], ["Ga", 0.3365, 0.667, 0.0001], ["Ga", 0.3325, 0.1651, 0.9972], ["Ga", 0.4984, 0.4993, 0.9984], ["Ga", 0.6655, 0.8374, 0.0022], ["Ga", 0.4993, 0.9964, 0.9989], ["Ga", 0.6638, 0.3345, 0.9981], ["Ga", 0.8365, 0.6637, 0.0108], ["Ga", 0.8312, 0.1674, 0.9985], ["N", 0.1684, 0.6652, 0.0139], ["N", 0.3342, 0.0012, 0.0131], ["N", 0.1629, 0.1558, 0.013], ["N", 0.3311, 0.4948, 0.0131], ["N", 0.4985, 0.8327, 0.0156], ["N", 0.4971, 0.3327, 0.0131], ["N", 0.6676, 0.6656, 0.0141], ["N", 0.8337, 0.002, 0.0144], ["N", 0.6624, 0.1674, 0.0132], ["N", 0.8369, 0.4957, 0.0136], ["N", 0.0027, 0.8322, 0.0155], ["N", 0.001, 0.3344, 0.0133], ["Ga", 0.1667, 0.6659, 0.0565], ["Ga", 0.3345, 0.0014, 0.056], ["Ga", 0.1669, 0.1654, 0.0559], ["Ga", 0.3324, 0.4989, 0.0561], ["Ga", 0.4989, 0.8337, 0.0574], ["Ga", 0.499, 0.3326, 0.0559], ["Ga", 0.6638, 0.6663, 0.0579], ["Ga", 0.8343, 0.0016, 0.0567], ["Ga", 0.6658, 0.1661, 0.0559], ["Ga", 0.834, 0.4955, 0.0574], ["Ga", 0.0035, 0.8367, 0.0582], ["Ga", 0.0003, 0.3335, 0.0559], ["N", 0.0, 0.5, 0.071], ["N", 0.1667, 0.8333, 0.071], ["N", 0.0, 0.0, 0.071], ["N", 0.1667, 0.3333, 0.071], ["N", 0.3333, 0.6667, 0.071], ["N", 0.3333, 0.1667, 0.071], ["N", 0.5, 0.5, 0.071], ["N", 0.6667, 0.8333, 0.071], ["N", 0.5, 0.0, 0.071], ["N", 0.6667, 0.3333, 0.071], ["N", 0.8333, 0.6667, 0.071], ["N", 0.8333, 0.1667, 0.071], ["Ga", 0.0, 0.5, 0.1139], ["Ga", 0.1667, 0.8333, 0.1139], ["Ga", 0.0, 0.0, 0.1139], ["Ga", 0.1667, 0.3333, 0.1139], ["Ga", 0.3333, 0.6667, 0.1139], ["Ga", 0.3333, 0.1667, 0.1139], ["Ga", 0.5, 0.5, 0.1139], ["Ga", 0.6667, 0.8333, 0.1139], ["Ga", 0.5, 0.0, 0.1139], ["Ga", 0.6667, 0.3333, 0.1139], ["Ga", 0.8333, 0.6667, 0.1139], ["Ga", 0.8333, 0.1667, 0.1139], ["N", 0.1667, 0.6667, 0.1279], ["N", 0.3333, 1.0, 0.1279], ["N", 0.1667, 0.1667, 0.1279], ["N", 0.3333, 0.5, 0.1279], ["N", 0.5, 0.8333, 0.1279], ["N", 0.5, 0.3333, 0.1279], ["N", 0.6667, 0.6667, 0.1279], ["N", 0.8333, 1.0, 0.1279], ["N", 0.6667, 0.1667, 0.1279], ["N", 0.8333, 0.5, 0.1279], ["N", 0.0, 0.8333, 0.1279], ["N", 1.0, 0.3333, 0.1279], ["Ga", 0.1667, 0.6667, 0.1709], ["Ga", 0.3333, 1.0, 0.1709], ["Ga", 0.1667, 0.1667, 0.1709], ["Ga", 0.3333, 0.5, 0.1709], ["Ga", 0.5, 0.8333, 0.1709], ["Ga", 0.5, 0.3333, 0.1709], ["Ga", 0.6667, 0.6667, 0.1709], ["Ga", 0.8333, 1.0, 0.1709], ["Ga", 0.6667, 0.1667, 0.1709], ["Ga", 0.8333, 0.5, 0.1709], ["Ga", 0.0, 0.8333, 0.1709], ["Ga", 1.0, 0.3333, 0.1709], ["N", 0.0, 0.5, 0.1849], ["N", 0.1667, 0.8333, 0.1849], ["N", 0.0, 0.0, 0.1849], ["N", 0.1667, 0.3333, 0.1849], ["N", 0.3333, 0.6667, 0.1849], ["N", 0.3333, 0.1667, 0.1849], ["N", 0.5, 0.5, 0.1849], ["N", 0.6667, 0.8333, 0.1849], ["N", 0.5, 0.0, 0.1849], ["N", 0.6667, 0.3333, 0.1849], ["N", 0.8333, 0.6667, 0.1849], ["N", 0.8333, 0.1667, 0.1849], ["Ga", 0.0, 0.5, 0.2278], ["Ga", 0.1667, 0.8333, 0.2278], ["Ga", 0.0, 0.0, 0.2278], ["Ga", 0.1667, 0.3333, 0.2278], ["Ga", 0.3333, 0.6667, 0.2278], ["Ga", 0.3333, 0.1667, 0.2278], ["Ga", 0.5, 0.5, 0.2278], ["Ga", 0.6667, 0.8333, 0.2278], ["Ga", 0.5, 0.0, 0.2278], ["Ga", 0.6667, 0.3333, 0.2278], ["Ga", 0.8333, 0.6667, 0.2278], ["Ga", 0.8333, 0.1667, 0.2278], ["N", 0.1667, 0.6667, 0.2419], ["N", 0.3333, 1.0, 0.2419], ["N", 0.1667, 0.1667, 0.2419], ["N", 0.3333, 0.5, 0.2419], ["N", 0.5, 0.8333, 0.2419], ["N", 0.5, 0.3333, 0.2419], ["N", 0.6667, 0.6667, 0.2419], ["N", 0.8333, 1.0, 0.2419], ["N", 0.6667, 0.1667, 0.2419], ["N", 0.8333, 0.5, 0.2419], ["N", 0.0, 0.8333, 0.2419], ["N", 1.0, 0.3333, 0.2419], ["H", 0.3333, 1.0, 0.2642], ["H", 0.1667, 0.1667, 0.2642], ["H", 0.3333, 0.5, 0.2642], ["H", 0.5, 0.8333, 0.2642], ["H", 0.6667, 0.6667, 0.2642], ["H", 0.6667, 0.1667, 0.2642], ["H", 0.8333, 0.5, 0.2642], ["H", 0.0, 0.8333, 0.2642], ["H", 1.0, 0.3333, 0.2642], ["O", 0.7907, 0.4573, 0.8141], ["O", 0.573, 0.789, 0.7984], ["Zr", 0.0356, 0.1779, 0.6809], ["O", 0.6864, 0.8087, 0.9089], ["Zr", 0.9946, 0.5737, 0.8095], ["O", 0.1309, 0.9018, 0.9075], ["O", 0.3789, 0.3592, 0.8112], ["O", 0.1162, 0.2254, 0.7661], ["O", 0.5158, 0.304, 0.7703], ["O", 0.567, 0.3686, 0.8493], ["O", 0.2832, 0.7714, 0.9106], ["Zr", 0.9602, 0.4269, 0.7315], ["O", 0.8369, 0.2405, 0.7602], ["O", 0.5665, 0.0947, 0.8055], ["Zr", 0.5751, 0.6558, 0.8756], ["Zr", 0.7947, 0.5307, 0.8694], ["O", 0.8168, 0.6613, 0.6579], ["Zr", 0.778, 0.0018, 0.8847], ["O", 0.4987, 0.4788, 0.6588], ["Pr", 0.5942, 0.1496, 0.7542], ["O", 0.0024, 0.6652, 0.8509], ["O", 0.8103, 0.3591, 0.8743], ["Pr", 0.3322, 0.4868, 0.6909], ["O", 0.8027, 0.1366, 0.8519], ["O", 0.1432, 0.2799, 0.8485], ["O", 0.1601, 0.8355, 0.6557], ["Pr", 0.2118, 0.4223, 0.8004], ["O", 0.5974, 0.9946, 0.9028], ["O", 0.3053, 0.1171, 0.8594], ["Pr", 0.7594, 0.7055, 0.941], ["O", 0.2002, 0.024, 0.7417], ["Pr", 0.5794, 0.1501, 0.8558], ["Zr", 0.0925, 0.7052, 0.9264], ["Pr", 0.2704, 0.6651, 0.8626], ["O", 0.6884, 0.6289, 0.7891], ["O", 0.4253, 0.6543, 0.9029], ["Pr", 0.2176, 0.7329, 0.7524], ["O", 0.8102, 0.9338, 0.7685], ["Zr", 0.497, 0.3545, 0.9302], ["O", 0.07, 0.4646, 0.8325], ["Zr", 0.515, 0.8218, 0.9333], ["O", 0.7599, 0.3444, 0.713], ["Zr", 0.119, 0.6608, 0.6807], ["O", 0.2754, 0.687, 0.8039], ["O", 0.0205, 0.52, 0.9558], ["Pr", 0.2589, 0.035, 0.692], ["O", 0.7668, 0.6931, 0.7258], ["O", 0.6793, 0.3343, 0.6558], ["O", 0.482, 0.9619, 0.9593], ["Zr", 0.9818, 0.3133, 0.8652], ["Pr", 0.2347, 0.4781, 0.9303], ["Pr", 0.3699, 0.0119, 0.9227], ["O", 0.1505, 0.2875, 0.9598], ["O", 0.8592, 0.1694, 0.6552], ["Pr", 0.9652, 0.8506, 0.757], ["O", 0.6515, 0.0571, 0.7103], ["O", 0.088, 0.4862, 0.8944], ["O", 0.3875, 0.4599, 0.7443], ["Zr", 0.4633, 0.881, 0.8059], ["O", 0.8183, 0.1761, 0.9599], ["O", 0.2756, 0.8416, 0.7057], ["Pr", 0.4813, 0.86, 0.6858], ["O", 0.7312, 0.6547, 0.8473], ["O", 0.4471, 0.9003, 0.7608], ["O", 0.1571, 0.8267, 0.9608], ["Zr", 0.922, 0.1252, 0.7497], ["O", 0.8906, 0.6118, 0.91], ["Pr", 0.5822, 0.6951, 0.7522], ["O", 0.9588, 0.2627, 0.7102], ["O", 0.4043, 0.8991, 0.8478], ["O", 0.9891, 0.6217, 0.717], ["Zr", 0.7246, 0.2025, 0.6793], ["Pr", 0.8161, 0.3246, 0.929], ["O", 0.6504, 0.8608, 0.653], ["O", 0.6705, 0.3774, 0.9587], ["O", 0.1668, 0.3337, 0.6544], ["Pr", 0.6733, 0.4809, 0.6923], ["O", 0.5208, 0.5152, 0.9579], ["Pr", 0.7917, 0.8266, 0.6836], ["O", 0.3029, 0.6619, 0.658], ["O", 0.0524, 0.4961, 0.7712], ["O", 0.1701, 0.5471, 0.7132], ["O", 0.2178, 0.2372, 0.7041], ["O", 0.9396, 0.1944, 0.9032], ["Zr", 0.7522, 0.8056, 0.8162], ["O", 0.3255, 0.3262, 0.9041], ["O", 0.0147, 0.0113, 0.6565], ["O", 0.9464, 0.972, 0.8831], ["Zr", 0.5922, 0.431, 0.8053], ["O", 0.9549, 0.8998, 0.8123], ["O", 0.351, 0.6681, 0.9603], ["Zr", 0.3387, 0.309, 0.8566], ["O", 0.6651, 0.846, 0.8529], ["O", 0.9445, 0.0153, 0.7142], ["Pr", 0.0846, 0.0961, 0.9257], ["O", 0.5275, 0.0533, 0.6564], ["O", 0.4014, 0.545, 0.8514], ["Pr", 0.0844, 0.9171, 0.8556], ["O", 0.5378, 0.702, 0.7036], ["O", 0.6478, 0.8186, 0.9629], ["O", 0.9514, 0.9318, 0.96], ["O", 0.348, 0.1759, 0.9554], ["O", 0.6299, 0.531, 0.9007], ["O", 0.0556, 0.7398, 0.7836], ["Zr", 0.3254, 0.2502, 0.7459], ["O", 0.5511, 0.2343, 0.9074], ["O", 0.4498, 0.2256, 0.7149], ["O", 0.9925, 0.5027, 0.6558]]}, "definitions": "The barrier for holes is the channel's valence edge less the insulator's, and that for electrons is the insulator's conduction edge less the channel's. By our own rule, the glass's valence edge passes over one filled level for every 20 anions, which in oxides usually puts it 0.2 to 0.7 eV under the highest, and with nitrogen can put it further. Its conduction edge passes over up to as many empty levels that are spread over fewer than ten atoms.", "run_times": ["r²SCAN and HSE06 on the channel's crystal in our DFT code (4 atoms): 11 s on 16 vCPUs (Intel Xeon).", "melt, quench and vibrations of the glass with PET-MAD, 6 runs (99 atoms): 1,091 to 2,233 s each on 4 vCPUs (AMD EPYC, Intel Xeon).", "r²SCAN relaxation of the glass in our DFT code, 6 runs (99 atoms): 152 to 2,165 s each on 16 vCPUs (AMD EPYC, Intel Xeon).", "levels of the glass in our DFT code, once with HSE06 and twice with dielectric-dependent PBE0, 6 runs (99 atoms): 219 to 411 s each on 16 vCPUs (AMD EPYC, Intel Xeon).", "melt and quench of the insulator on the channel with PET-MAD, 10 runs (276 atoms): 781 to 1,688 s each on 16 vCPUs (AMD EPYC, Intel Xeon).", "r²SCAN relaxation of the stack in our DFT code, 10 runs (366 atoms): 425 to 1,425 s each on 16 vCPUs (Intel Xeon)."]}